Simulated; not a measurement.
{"formula": "BaAu2GeSe4", "space_group": "I222", "property": "dielectric response", "method": {"name": "r²SCAN perturbation theory for the field, and r²SCAN+rVV10 finite displacements for the vibrations, at 0 K", "program": "dft", "known_error": "In our tests against measurements, in r²SCAN, electronic permittivities over 5, in transition metals' compounds, were typically 16% too high (12 crystals), and static ones under 20 in those compounds were 13% off (10, mostly measured at room temperature)."}, "notes": ["In our tests on crystals that have gaps under 1.5 eV and no Pb or Bi, the electronic permittivity was up to 40% off.", "The indices and the reflectance, at normal incidence, hold well below the gap and above the vibrations, and the polarisability is by Clausius and Mossotti's relation. A single permittivity is a mean over directions, and the single index and the reflectance follow from the mean electronic permittivity. The principal indices are listed lowest first, and the birefringence is their spread.", "Tensors have x along a and y in the plane of a and b, and a Born tensor is that of the atom at its site's listed position, with a row for each direction of the field.", "The listed frequencies are harmonic, at Γ and transverse, with each degenerate set given once. Stability away from Γ wasn't calculated.", "The static permittivity is for a cell that keeps its shape, so it leaves out any part from a piezoelectric strain.", "The values leave out spin–orbit coupling."], "caution": "Some of these results are doubtful; see the notes after them.", "structure": {"cell": {"a": 6.685, "b": 7.936, "c": 8.295}, "sites": [["Ba", "2a", 0, 0, 0], ["Au", "4j", 0, 0.5, 0.1761], ["Ge", "2c", 0, 0, 0.5], ["Se", "8k", 0.2, 0.1769, 0.6668]], "relaxed_in": "r²SCAN+rVV10", "starting_structure": "a calculated one, made by putting other elements into a structure from the Materials Project or the Crystallography Open Database and relaxing it with the learned potential PET-OMat"}, "values": {"static_permittivity": 13.0, "electronic_permittivity": 7.39, "ionic_permittivity": 5.6, "refractive_index": 2.72, "principal_refractive_indices": [2.543, 2.699, 2.9], "birefringence": 0.357, "reflectance_below_the_gap": 0.213, "electronic_polarisability_Å3_per_formula_unit": 35.7, "static_permittivity_tensor": [[14.2, 0, 0], [0, 15.2, 0], [0, 0, 9.54]], "electronic_permittivity_tensor": [[8.41, 0, 0], [0, 7.28, 0], [0, 0, 6.46]], "born_charges_e": [{"site": "Ba", "mean": 2.9, "tensor": [[2.23, 0, 0], [0, 3.1, 0], [0, 0, 3.35]]}, {"site": "Au", "mean": 0.47, "tensor": [[0.8, -0.26, 0], [-0.36, 0.63, 0], [0, 0, -0.02]]}, {"site": "Ge", "mean": 2.55, "tensor": [[3.3, 0, 0], [0, 1.7, 0], [0, 0, 2.65]]}, {"site": "Se", "mean": -1.6, "tensor": [[-1.78, -0.51, -0.27], [-0.18, -1.52, -0.09], [0.15, -0.08, -1.49]]}], "infrared_active_frequencies_cm-1": [28, 28, 48, 56, 64, 68, 94, 104, 109, 120, 140, 186, 218, 224, 259, 271, 272], "permittivity_that_each_adds": [1.63, 1.26, 0.01, 0.18, 0.2, 0.31, 0.24, 0.28, 0.34, 0.01, 0.46, 0.01, 0.13, 0.05, 0.26, 0.13, 0.1], "other_optical_frequencies_cm-1": [79, 119, 186, 195], "highest_polar_longitudinal_frequency_cm-1": 280}, "ground_state": {"method": "r²SCAN+rVV10", "program": "dft", "energy_above_hull_meV_per_atom": 12, "magnetic_order": "none"}, "notes_on_the_results": {"notes": ["The least direct gap is only 0.61 eV in r²SCAN+rVV10, whose gaps are usually too narrow, so the electronic permittivity and the figures that grow with it may be too large. In our tests r²SCAN's ε∞ was 7% above measurement in GaAs, but 29% in Cu₂O, whose band edge has d states.", "Of the 5.60 that the ions add to the mean permittivity, 1.63 comes from the vibration at 28 cm⁻¹ (kinetic energy 46% Ba, 27% Se and 26% Au), 1.26 from that at 28 cm⁻¹ (52% Ba, 30% Se and 17% Au) and 0.46 from that at 140 cm⁻¹ (76% Se and 17% Ba). The polar vibrations' mean frequency, weighted by what each adds and taken over inverse squares, is 37 cm⁻¹.", "The lowest optical vibration's kinetic energy is 46% Ba, 27% Se and 26% Au, and the highest one's 61% Ge and 39% Se.", "The remaining notes are on the crystal's structure and ground state.", "At its size, the gap in r²SCAN+rVV10 is typically 20 to 40% too narrow, by our tests, and can be under half the real one."]}, "run_times": {"this_property": ["r²SCAN+rVV10 finite-difference Γ-point phonons with their ground state, 2 runs (8 atoms): 92 s (192 k-points) and 4.5 min (9×9×9 k-mesh) on 16 vCPUs (AMD EPYC).", "r²SCAN DFPT permittivity and Born charges with their ground state (8 atoms, 192 k-points, 8×8×8 k-mesh for the density and further k-points of its own for the field's response): 3.2 min on 4 vCPUs (Intel Xeon 6975P-C).", "Together these used 1.8 vCPU-hours."]}}